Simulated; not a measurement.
{"formula": "Mg14AgGa", "space_group": "Amm2", "property": "electric field gradients and quadrupole couplings", "method": {"name": "r²SCAN", "program": "dft", "known_error": "In our tests on 74 crystals, 83 quadrupole couplings of various elements lay typically 10% from the measured ones, and within 25% four times in five, though small ones can be far off."}, "notes": ["The gradients are for atoms at rest. Vzz is the tensor's principal value of largest size. A coupling is the size of eQVzz/h, for the isotope's tabulated quadrupole moment Q (Stone, IAEA, INDC(NDS)-0833, 2021). A site's number counts its element's sites in the structure's order."], "caution": "Some of these results are doubtful; see the notes after them.", "structure": {"cell": {"a": 10.076, "b": 6.366, "c": 10.71}, "sites": [["Mg", "2a", 0, 0, 0.0001], ["Mg", "2a", 0, 0, 0.5], ["Mg", "4c", 0.2508, 0, 0.1748], ["Mg", "4c", 0.2516, 0, 0.6749], ["Mg", "4d", 0, 0.25, 0.7531], ["Mg", "4e", 0.5, 0.25, 0.103], ["Mg", "8f", 0.2658, 0.2495, 0.921], ["Ag", "2b", 0.5, 0, 0.8423], ["Ga", "2b", 0.5, 0, 0.3422]], "relaxed_in": "r²SCAN", "starting_structure": "a calculated one from the Alexandria database"}, "values": {"sites": {"Mg1": {"Vzz_1e21_V_per_m2": 0.18, "asymmetry": 0.63, "isotope": "25Mg", "quadrupole_coupling_size_MHz": 0.86, "highest_NQR_line_MHz": 0.242}, "Mg2": {"Vzz_1e21_V_per_m2": 0.18, "asymmetry": 0.74, "isotope": "25Mg", "quadrupole_coupling_size_MHz": 0.881, "highest_NQR_line_MHz": 0.243}, "Mg3": {"Vzz_1e21_V_per_m2": 0.18, "asymmetry": 0.63, "isotope": "25Mg", "quadrupole_coupling_size_MHz": 0.845, "highest_NQR_line_MHz": 0.237}, "Mg4": {"Vzz_1e21_V_per_m2": 0.06, "asymmetry": 0.78, "isotope": "25Mg", "quadrupole_coupling_size_MHz": 0.303, "highest_NQR_line_MHz": 0.083}, "Mg5": {"Vzz_1e21_V_per_m2": 0.04, "asymmetry": 0.71, "isotope": "25Mg", "quadrupole_coupling_size_MHz": 0.209, "highest_NQR_line_MHz": 0.058}, "Mg6": {"Vzz_1e21_V_per_m2": 0.37, "asymmetry": 0.53, "isotope": "25Mg", "quadrupole_coupling_size_MHz": 1.79, "highest_NQR_line_MHz": 0.51}, "Mg7": {"Vzz_1e21_V_per_m2": 0.17, "asymmetry": 0.13, "isotope": "25Mg", "quadrupole_coupling_size_MHz": 0.833, "highest_NQR_line_MHz": 0.249}, "Ag": {"Vzz_1e21_V_per_m2": -1.09, "asymmetry": 0.81}, "Ga": {"Vzz_1e21_V_per_m2": 3.2, "asymmetry": 0.51, "Vzz_axis": "along b (towards a neighbouring Ag)", "isotope": "69Ga", "quadrupole_coupling_size_MHz": 13.2, "highest_NQR_line_MHz": 6.91}}}, "ground_state": {"method": "r²SCAN", "program": "dft", "energy_above_hull_meV_per_atom": 50, "magnetic_order": "none"}, "notes_on_the_results": {"notes": ["At Ga, a coarser mesh of k-points changes the gradient by 7%.", "By Löwdin's projections, Ga's p orbital along the axis of Vzz holds 1.07 electrons, and the two across it 1.22 each on average. These counts move charge from anions to cations, so they compare only between sites with like neighbours, and to about 0.03 electron. In our tests an imbalance of under 0.2 electron followed the gradient poorly.", "At Mg1, Mg2, Mg3, Mg4, Mg5, Mg6, Mg7 and Ag, a coarser mesh of k-points may change the gradient by up to a quarter, or by 0.04 × 10²¹ V/m² where it is small.", "Where the asymmetry is near 1, Vzz's sign and axis say little."]}, "run_times": {"this_property": ["r²SCAN single point with electric field gradients, 2 runs (16 atoms): 23 s (288 k-points) and 31 s (600 k-points) on 16 vCPUs (Intel Xeon).", "r²SCAN single point (16 atoms, 640 k-points): 84 s on 16 vCPUs (Intel Xeon).", "Together these used 37 vCPU-minutes."]}}